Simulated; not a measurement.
{"formula": "Ag6BrF7", "space_group": "R3", "property": "spin–orbit splittings at the band edges", "method": {"name": "r²SCAN with spin–orbit coupling", "program": "dft", "known_error": "In our tests on 11 semiconductors with no atom heavier than tellurium, r²SCAN's split-off energies were typically 5% under the measured ones (in Carrier and Wei, arXiv:cond-mat/0403409), while its gaps are usually too narrow, and its spin splittings have had only one test against measurement (Sakano et al., arXiv:1205.3005)."}, "notes": ["The bands, and so the gap, were made self-consistent with spin–orbit coupling, with no atom moved.", "Coordinates of k are in the reciprocal axes of the conventional cell.", "The remaining notes are on the crystal's structure and ground state.", "r²SCAN puts Cu's and Ag's filled d levels too high, so such a compound's gap is typically 1 to 2 eV too narrow, and can close."], "caution": "The crystal's structure or ground state is in some doubt; see the notes after the results.", "values": {"r²SCAN_gap_without_the_coupling_eV": 0.14, "r²SCAN_gap_with_the_coupling_eV": 0.1, "valence_top_at": "near k = (0.04, 0.29, 1.13)", "conduction_bottom_at": "near k = (0.08, 0.17, 0.67)", "valence_spin_splitting_meV": 34, "conduction_spin_splitting_meV": 27}, "structure": {"cell": {"a": 7.049, "c": 15.51}, "sites": [["Ag", "9b", 0.0052, 0.3138, 0], ["Ag", "9b", -0.001, 0.6459, 0.1808], ["Br", "3a", 0, 0, 0.6004], ["F", "3a", 0, 0, 0.9546], ["F", "9b", 0.0153, 0.7559, 0.3605], ["F", "9b", 0.0498, 0.36, 0.8234]], "relaxed_in": "r²SCAN", "starting_structure": "a calculated one from the Alexandria database"}, "ground_state": {"method": "r²SCAN", "program": "dft", "energy_above_hull_meV_per_atom": 43, "magnetic_order": "none"}, "notes_on_the_results": {"notes": ["Without the coupling, neither edge is a threefold level that lies clear of the other bands, so no split-off energy is given.", "Spins at the valence edge: the band's two branches lie 34 meV apart. The edge is a valley away from the k-points at which time reversal makes them meet, so it has no linear coefficient. Of such points the band comes nearest to the edge at Γ, 39 meV lower, near which its branches part by 2αk, with α of 0.14 eV Å along [0 0 1] and 0.07 across it.", "Spins at the conduction edge: the band's two branches lie 27 meV apart. The edge is a valley away from the k-points at which time reversal makes them meet, so it has no linear coefficient. Of such points the band comes nearest to the edge at Γ, 39 meV higher, near which its branches part by 2αk, with α of 0.09 eV Å across [0 0 1] and next to nothing along it.", "The remaining notes are on the crystal's structure and ground state.", "Started from a learned potential's guess instead, DFT relaxes the crystal into another form, with space group P1 and 16.29 Å³ per atom, which is 10 meV per atom lower, and which the energy above the hull doesn't count."]}, "run_times": {"this_property": ["r²SCAN+SOC single point with band energies (14 atoms, 4×4×4 k-mesh, with a search for the band edges over many further k-points): 44 s on 16 vCPUs (Intel Xeon)."]}}